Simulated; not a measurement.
{"formula": "YN", "space_group": "Fm-3m", "property": "the gap in a hybrid made for molecules, with unscreened exchange at long range", "method": {"name": "a long-range corrected hybrid, starting from the crystal as relaxed in r²SCAN", "program": "dft", "settings": {"hybrid": "CAM-B3LYP"}, "run_in": "CAM-B3LYP", "as_run": ["The DFT code calculated the crystal as relaxed in r²SCAN, with no atom moved, in CAM-B3LYP, which has 19% exact exchange at short range and 65% at long range, with parameters fitted to molecules."], "in_general": "CAM-B3LYP (Yanai et al., 2004) and LC-ωPBE (Vydrov and Scuseria, 2006) lack a crystal's screening. Spin–orbit coupling and zero-point motion are left out. Allowing for those, in our tests CAM-B3LYP's gaps were 1 to 3 eV too wide in semiconductors and main-group oxides, and LC-ωPBE's 4 to 5, reaching 5 and 7 with partly filled d shells. CAM-B3LYP was within about 1 eV in alkali halides and alkaline-earth fluorides. The DFT code gives the levels and the moments. Our own scripts find the band edges, taking levels between the k-mesh's points from a like hybrid of shorter range."}, "notes": ["The DFT code calculated the crystal as relaxed in r²SCAN, with no atom moved, in CAM-B3LYP, which has 19% exact exchange at short range and 65% at long range, with parameters fitted to molecules."], "values": {"band_gap_by_CAM-B3LYP_in_eV": 3.88}, "structure": {"cell": {"a": 4.896}, "sites": [["Y", "4a", 0, 0, 0], ["N", "4b", 0.5, 0.5, 0.5]], "relaxed_in": "r²SCAN", "starting_structure": "a measured one from the Crystallography Open Database"}, "notes_on_the_results": {"notes": ["Band gap (CAM-B3LYP): 3.88 eV, indirect, from Γ to X. The least direct gap is 4.41 eV, at X. r²SCAN's own gap is 0.58 eV, and its least direct gap is 0.98 eV."]}, "run_times": {"this_calculation": ["CAM-B3LYP single point (2 atoms, 8×8×8 k-mesh): 4 s on 16 vCPUs (AMD EPYC)."]}}